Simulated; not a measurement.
{"material": "amorphous Hf₀.₆Ge₀.₄O₂ on 4H-SiC", "family": "amorphous insulators on GaN and silicon carbide", "design": {"channel": "4H-SiC", "host": "Hf", "guest": "Ge", "share": 0.4, "nitrogen": 0}, "what": "one cell of amorphous Hf₀.₆Ge₀.₄O₂", "formula": "Hf21Ge14O70", "method": "Quenched from the melt with the learned potential PET-MAD, which also gave the vibrations, and relaxed with its cell in r²SCAN (our DFT code). The gap with vibrations is from one snapshot, so its difference from the gap at rest is noisy. A gap is at Γ. It passes over one filled level for every 20 anions, and up to as many empty ones that are spread over fewer than ten atoms. The optical permittivity is from r²SCAN in VASP.", "check_against_measurements": {"summary": "Barriers for holes were compared with 18 photoemission values from three groups, mostly of simple oxides on GaN. A change of insulator within one group's values was 0.63 eV off, against 1.03 eV for predicting no change, but among the metal oxides alone it was hardly better than predicting no change. Barriers for electrons failed the same check (1.6 eV off, no better than no change), and oxynitrides, the interface's own dipole and the other properties are unchecked.", "properties": {"barrier for holes": {"bar": "missed, with an error in a change of 0.63 eV, where 0.5 was allowed and predicting no change gives 1.03", "least_change_taken_as_resolved": "0.65 eV"}}, "failed": {"barrier for electrons": "an error in a change of 1.63 eV, against a bar of 0.50 and 1.60 for predicting no change"}}, "known_limit": "Against 12 measured cases on GaN and SiC, ten of this method's conduction edges were within about 0.8 eV, as often high as low. MgO's was about 3 eV too low, and that of an oxide of Al and Ti 1.5 eV too high. So a change in the barrier for electrons between insulators was no better than predicting none.", "caveats": ["By our own rule, a cell is partly crystallised if its cations' strongest Bragg peak is over half a perfect crystal's. Glassy ones have 0.15 to 0.4 of it, and some lie between.", "The hybrid's gaps of these glasses can miss those of real films by about 2 eV either way. Silica's is 9.9 eV against a measured 8.9 (Afanas'ev and Stesmans, 2000), and MgO's barriers on GaN are 2.3 eV for holes and 0.1 for electrons, against a measured 1.2 and 2.8 (Supardan and colleagues, 2019)."], "quench_ps": 14.1, "partly_crystallised": false, "density_g_cm3": 6.969, "optical_permittivity_zz": 3.58, "gap_ev": {"r2scan": 4.106, "hse06": 5.229, "dielectric_dependent_pbe0": 6.277, "dielectric_dependent_pbe0_with_vibrations": 5.851}, "cations": {"Ge": {"anions_around": 4.286, "median_bond_angstrom": 1.782}, "Hf": {"anions_around": 6.333, "median_bond_angstrom": 2.111}}, "largest_force_left_ev_angstrom": 0.037, "structure_from_learned_potential": {"lattice_angstrom": [[11.265, 0.0, 0.0], [0.0, 11.265, 0.0], [0.0, 0.0, 11.265]], "sites_fractional": [["O", 0.8362, 0.4883, 0.8984], ["O", 0.0729, 0.802, 0.2201], ["O", 0.5763, 0.1539, 0.4668], ["O", 0.9706, 0.6201, 0.0829], ["O", 0.4942, 0.734, 0.6799], ["O", 0.7629, 0.4606, 0.5935], ["Ge", 0.1426, 0.0201, 0.6093], ["Hf", 0.587, 0.3731, 0.6274], ["Hf", 0.7758, 0.4425, 0.421], ["Ge", 0.4885, 0.5515, 0.4379], ["Ge", 0.603, 0.2427, 0.3414], ["Ge", 0.7743, 0.8733, 0.4444], ["Hf", 0.9929, 0.5944, 0.8933], ["O", 0.7452, 0.0063, 0.3612], ["O", 0.5916, 0.3096, 0.0269], ["O", 0.6767, 0.9729, 0.0812], ["Hf", 0.9043, 0.8839, 0.7871], ["O", 0.1049, 0.658, 0.7513], ["O", 0.5813, 0.0597, 0.6934], ["Hf", 0.9423, 0.1471, 0.9493], ["O", 0.3287, 0.6905, 0.8598], ["O", 0.5209, 0.8807, 0.8995], ["Hf", 0.5922, 0.9401, 0.2419], ["Ge", 0.2509, 0.763, 0.9735], ["O", 0.7632, 0.2812, 0.3277], ["O", 0.5091, 0.5642, 0.1957], ["O", 0.5709, 0.789, 0.1448], ["O", 0.2791, 0.918, 0.9607], ["O", 0.7245, 0.8768, 0.8209], ["O", 0.1013, 0.4725, 0.96], ["Hf", 0.061, 0.7623, 0.585], ["Hf", 0.8334, 0.3805, 0.7523], ["O", 0.8275, 0.1841, 0.0829], ["Hf", 0.6863, 0.8051, 0.9861], ["O", 0.9557, 0.9685, 0.9467], ["O", 0.1484, 0.9091, 0.4922], ["O", 0.1534, 0.3556, 0.5766], ["O", 0.9592, 0.3808, 0.4642], ["Ge", 0.3973, 0.5554, 0.0915], ["O", 0.4745, 0.2962, 0.2608], ["O", 0.6256, 0.6494, 0.947], ["O", 0.5, 0.518, 0.5886], ["O", 0.7433, 0.1354, 0.8749], ["Hf", 0.0905, 0.2518, 0.4268], ["O", 0.3081, 0.2807, 0.8766], ["O", 0.4281, 0.9244, 0.5699], ["O", 0.4376, 0.0245, 0.3437], ["Ge", 0.728, 0.1111, 0.7185], ["O", 0.938, 0.2526, 0.8116], ["O", 0.4786, 0.1166, 0.9647], ["Ge", 0.4039, 0.7694, 0.5607], ["O", 0.1974, 0.0189, 0.2668], ["O", 0.7359, 0.2493, 0.6516], ["Hf", 0.5857, 0.8798, 0.7106], ["O", 0.6036, 0.3709, 0.4436], ["O", 0.9291, 0.8499, 0.4441], ["O", 0.2616, 0.7231, 0.6117], ["O", 0.0801, 0.9188, 0.7097], ["O", 0.0986, 0.7523, 0.9657], ["O", 0.1803, 0.3374, 0.2871], ["Ge", 0.4249, 0.9688, 0.9794], ["O", 0.2897, 0.4794, 0.7215], ["O", 0.852, 0.0264, 0.6905], ["O", 0.9248, 0.9708, 0.1929], ["O", 0.6961, 0.8638, 0.5744], ["O", 0.4379, 0.2671, 0.635], ["Hf", 0.2824, 0.305, 0.7066], ["Hf", 0.6635, 0.6568, 0.2262], ["Hf", 0.0535, 0.9366, 0.3208], ["Hf", 0.6506, 0.4805, 0.9591], ["O", 0.3077, 0.4227, 0.1205], ["O", 0.6318, 0.1341, 0.2193], ["Ge", 0.0419, 0.4686, 0.5714], ["Hf", 0.8359, 0.1196, 0.2516], ["O", 0.2694, 0.1061, 0.6501], ["Ge", 0.2571, 0.6266, 0.7405], ["O", 0.637, 0.5733, 0.3875], ["Ge", 0.3353, 0.3346, 0.3242], ["O", 0.4594, 0.4768, 0.9699], ["O", 0.9779, 0.4781, 0.7122], ["O", 0.4284, 0.9643, 0.1382], ["Ge", 0.8884, 0.5227, 0.167], ["O", 0.9895, 0.144, 0.3293], ["O", 0.9135, 0.7543, 0.6702], ["Hf", 0.9598, 0.8158, 0.0823], ["O", 0.843, 0.5717, 0.3094], ["O", 0.7935, 0.7599, 0.1305], ["O", 0.3615, 0.4725, 0.39], ["O", 0.9702, 0.3937, 0.1778], ["O", 0.3196, 0.1871, 0.1382], ["O", 0.6465, 0.4052, 0.7957], ["Hf", 0.4228, 0.1, 0.5245], ["O", 0.4338, 0.7017, 0.4259], ["O", 0.301, 0.2119, 0.4268], ["O", 0.737, 0.5081, 0.1223], ["Hf", 0.4086, 0.2929, 0.018], ["Hf", 0.1242, 0.365, 0.0964], ["Ge", 0.3362, 0.0611, 0.2274], ["O", 0.3121, 0.6851, 0.0949], ["O", 0.0673, 0.6031, 0.5057], ["O", 0.0576, 0.1307, 0.5489], ["O", 0.0802, 0.2132, 0.03], ["O", 0.6746, 0.8035, 0.3418], ["O", 0.8778, 0.7493, 0.9176], ["Hf", 0.6554, 0.1438, 0.0262]]}, "structure_after_r2scan": {"lattice_angstrom": [[11.219, 0.158, -0.202], [0.158, 11.249, 0.151], [-0.202, 0.151, 11.12]], "sites_fractional": [["O", 0.8291, 0.4959, 0.895], ["O", 0.0768, 0.792, 0.2293], ["O", 0.578, 0.1512, 0.4569], ["O", 0.9731, 0.6175, 0.0816], ["O", 0.5058, 0.7213, 0.6781], ["O", 0.7537, 0.4682, 0.5908], ["Ge", 0.1547, 0.0163, 0.6202], ["Hf", 0.5726, 0.3915, 0.6185], ["Hf", 0.7718, 0.4412, 0.4198], ["Ge", 0.4748, 0.5558, 0.3971], ["Ge", 0.6039, 0.2449, 0.3341], ["Ge", 0.7814, 0.8716, 0.4535], ["Hf", 0.9874, 0.6012, 0.8785], ["O", 0.7508, 0.0055, 0.3668], ["O", 0.5942, 0.3114, 0.017], ["O", 0.6733, 0.9715, 0.0792], ["Hf", 0.9044, 0.8868, 0.7918], ["O", 0.1285, 0.6332, 0.7488], ["O", 0.5783, 0.0567, 0.6768], ["Hf", 0.9402, 0.1457, 0.9496], ["O", 0.3378, 0.694, 0.8634], ["O", 0.5166, 0.8897, 0.8926], ["Hf", 0.5929, 0.9421, 0.2426], ["Ge", 0.2463, 0.7667, 0.9644], ["O", 0.7637, 0.2804, 0.3245], ["O", 0.4932, 0.5739, 0.2231], ["O", 0.5706, 0.7891, 0.1437], ["O", 0.2742, 0.9214, 0.9515], ["O", 0.7237, 0.8895, 0.8224], ["O", 0.094, 0.4723, 0.9515], ["Hf", 0.0735, 0.7567, 0.5985], ["Hf", 0.8229, 0.3871, 0.7506], ["O", 0.8269, 0.1782, 0.0817], ["Hf", 0.6871, 0.8078, 0.9851], ["O", 0.9565, 0.9671, 0.9494], ["O", 0.1565, 0.9082, 0.5018], ["O", 0.1597, 0.3632, 0.5879], ["O", 0.9585, 0.3813, 0.4706], ["Ge", 0.3838, 0.5595, 0.1082], ["O", 0.4772, 0.3063, 0.2456], ["O", 0.6204, 0.6596, 0.9334], ["O", 0.4821, 0.5295, 0.5562], ["O", 0.7374, 0.1328, 0.8672], ["Hf", 0.0918, 0.2534, 0.4332], ["O", 0.3074, 0.2857, 0.8889], ["O", 0.4347, 0.9139, 0.5698], ["O", 0.4419, 0.0158, 0.3454], ["Ge", 0.7231, 0.1139, 0.7082], ["O", 0.9292, 0.2549, 0.8118], ["O", 0.472, 0.1212, 0.9697], ["Ge", 0.413, 0.7571, 0.5524], ["O", 0.196, 0.0087, 0.2621], ["O", 0.7243, 0.257, 0.6482], ["Hf", 0.5838, 0.8742, 0.7076], ["O", 0.6013, 0.3707, 0.4363], ["O", 0.9369, 0.8449, 0.46], ["O", 0.2731, 0.7131, 0.61], ["O", 0.0847, 0.916, 0.7176], ["O", 0.0926, 0.755, 0.9532], ["O", 0.1653, 0.3343, 0.2841], ["Ge", 0.4196, 0.973, 0.9751], ["O", 0.3331, 0.4707, 0.7318], ["O", 0.8499, 0.0282, 0.683], ["O", 0.9268, 0.9672, 0.1993], ["O", 0.7077, 0.8524, 0.584], ["O", 0.4433, 0.2661, 0.6351], ["Hf", 0.2918, 0.3011, 0.7131], ["Hf", 0.6693, 0.6622, 0.2322], ["Hf", 0.0597, 0.9276, 0.3273], ["Hf", 0.6448, 0.4904, 0.9523], ["O", 0.2981, 0.4249, 0.1275], ["O", 0.6317, 0.1326, 0.2152], ["Ge", 0.0407, 0.4719, 0.5761], ["Hf", 0.8395, 0.1185, 0.2566], ["O", 0.2855, 0.0969, 0.66], ["Ge", 0.2833, 0.6149, 0.7426], ["O", 0.6384, 0.5753, 0.3881], ["Ge", 0.3268, 0.3278, 0.3061], ["O", 0.4586, 0.4865, 0.9937], ["O", 0.9688, 0.4813, 0.7118], ["O", 0.4239, 0.9647, 0.1359], ["Ge", 0.8848, 0.5228, 0.161], ["O", 0.9934, 0.139, 0.3415], ["O", 0.9375, 0.7367, 0.706], ["Hf", 0.9616, 0.8113, 0.0882], ["O", 0.8459, 0.5668, 0.307], ["O", 0.7967, 0.7602, 0.1376], ["O", 0.3474, 0.4656, 0.3737], ["O", 0.9564, 0.3852, 0.1616], ["O", 0.3144, 0.1956, 0.1564], ["O", 0.6356, 0.4179, 0.7892], ["Hf", 0.435, 0.0967, 0.53], ["O", 0.4253, 0.7115, 0.4059], ["O", 0.3048, 0.2087, 0.4227], ["O", 0.7284, 0.5172, 0.1197], ["Hf", 0.4133, 0.2989, 0.0322], ["Hf", 0.115, 0.3623, 0.091], ["Ge", 0.3334, 0.0557, 0.2312], ["O", 0.2994, 0.691, 0.0982], ["O", 0.0615, 0.607, 0.507], ["O", 0.0715, 0.1377, 0.5661], ["O", 0.08, 0.2077, 0.0295], ["O", 0.6816, 0.8049, 0.3469], ["O", 0.8679, 0.7548, 0.9252], ["Hf", 0.6552, 0.1431, 0.0192]]}, "run_times": ["r²SCAN and HSE06 on the channel's crystal in our DFT code (8 atoms): 8 s on 16 vCPUs (Intel Xeon).", "melt, quench and vibrations of the glass with PET-MAD, 6 runs (105 atoms): 2,201 to 2,334 s each on 4 vCPUs (AMD EPYC).", "r²SCAN relaxation of the glass in our DFT code, 6 runs (105 atoms): 218 to 777 s each on 16 vCPUs (AMD EPYC, Intel Xeon).", "levels of the glass in our DFT code, once with HSE06 and twice with dielectric-dependent PBE0, 6 runs (105 atoms): 454 to 1,635 s each on 16 vCPUs (AMD EPYC, Intel Xeon).", "melt and quench of the insulator on the channel with PET-MAD, 10 runs (279 atoms): 1,330 to 20,921 s each on 16 vCPUs (AMD EPYC).", "r²SCAN relaxation of the stack in our DFT code, 10 runs (375 atoms): 250 to 1,006 s each on 16 vCPUs (AMD EPYC, Intel Xeon)."]}